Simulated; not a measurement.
{"formula": "Mg4ZnGa5", "space_group": "P4/mmm", "property": "optical response and colour of a metal", "method": {"name": "r²SCAN", "program": "dft", "known_error": "In our tests on 21 metals, its reflectance near 633 nm missed the measured one by 4 percentage points in the median, but by 19 to 28 in copper, TiN and AuAl₂, and in an earlier test by 38 in VN."}, "notes": ["The spectrum is that of independent particles, without local fields or spin–orbit coupling. The free electrons' damping isn't calculated, but taken as 0.1 eV. The transitions between bands are smeared by 0.1 eV, and their lifetimes, which would smooth peaks and dips, are left out.", "A reflectance is a flat surface's at normal incidence, and the colour is that of its mirror reflection in daylight. They and ε are means over polarisations. The film is free-standing and has that mean ε, and the sunlight is AM1.5G. The sphere is far smaller than the wavelength, and a value for a range is a mean over photon energy. The dip is the lowest clear local minimum from 390 to 750 nm, and its place is only rough.", "The lowest plasmon is taken as the first energy at which ε₁ rises through zero with an ε₂ under 2, or under 5 if that zero is sharp. The strongest peak of energy loss can lie far higher. Over 8 eV ε₁ often grazes zero, so the plasmon can be many eV wide, and another zero could have counted. Its energy hasn't been tested against measurement."], "caution": "The crystal's structure or ground state is in some doubt; see the notes after the results.", "values": {"unscreened_plasma_energy_of_free_electrons_eV": 9.38, "least_unscreened_plasma_energy_over_polarisations_eV": 8.08, "polarisation_of_plasmon_and_onset": "across c", "lowest_plasmon_eV": 13.37, "interband_onset_eV": null, "reflectance_percent": {"450 nm": 73, "550 nm": 74, "633 nm": 90, "650 nm": 91}, "permittivity_at_633_nm": {"ε1": -26, "ε2": 7.1}, "dip_in_reflectance": {"wavelength_nm": 500, "reflectance_percent": 63}, "interband_ε2": {"0.5 eV": 186, "0.75 eV": 48, "1 eV": 20, "1.25 eV": 11, "1.5 eV": 7.0, "2 eV": 5.8, "3 eV": 15, "5 eV": 1.5}, "plasmonic_quality_−ε1/ε2_at_633_nm": 3.6, "colour_CIELAB": {"L*": 90, "a*": 11, "b*": 4, "C*": 12}, "sunlight_absorbed_by_an_opaque_piece_percent": 12, "daylight_through_a_10_nm_film_percent": 29, "width_of_hyperbolic_range_eV": 0.0, "absorption_of_a_small_sphere_in_water_um2_per_um3": {"400 to 700 nm": 9.1, "700 to 1350 nm": 0.51}, "mean_interband_ε2_from_800_to_2500_nm": 37}, "structure": {"cell": {"a": 3.426, "c": 15.553}, "sites": [["Mg", "2g", 0, 0, 0.1893], ["Mg", "2g", 0, 0, 0.3968], ["Zn", "1a", 0, 0, 0], ["Ga", "1d", 0.5, 0.5, 0.5], ["Ga", "2h", 0.5, 0.5, 0.0864], ["Ga", "2h", 0.5, 0.5, 0.2937]], "relaxed_in": "r²SCAN", "starting_structure": "a calculated one from the Alexandria database"}, "ground_state": {"method": "r²SCAN", "program": "dft", "energy_above_hull_meV_per_atom": 99, "magnetic_order": "none"}, "notes_on_the_results": {"notes": ["The free electrons' plasma energy is 9.38 eV (10.0 across c and 8.1 along c). The plasmon is given for light polarised across c, where the crystal conducts best. With the transitions between bands, the lowest plasmon lies at 13.37 eV, where that polarisation's ε₁ rises through zero and ε₂, with the free electrons' part, is 0.12.", "Up to 8 eV, the mean ε₂ of the transitions between bands has a local peak of 21 at 2.6 eV. For light polarised across c, the ε₂ of the transitions between bands is already over 1 at 0.3 eV, the lowest energy that is looked at, so no onset is given. A clear window, in which it stays under 1 just above the plasmon, is looked for only where the plasmon lies under 5 eV.", "At 633 nm, depending on the polarisation, it reflects 92% across c and 87% along c, a contrast of 4 points by the unrounded values.", "Between 0.5 and 5 eV, a small sphere of it in water absorbs with its most prominent peak at 2.40 eV, where its cross-section for each volume is 16 μm² per μm³ and ε is −11 + 12i for the polarisation that absorbs most. By 5 eV that cross-section has risen further, to 54. The sphere's plasmon needs ε₁ near −3.5 and a small ε₂.", "The remaining notes are on the crystal's structure and ground state.", "Started from a learned potential's guess instead, DFT relaxes the crystal into another form, with space group P4/mmm and 17.88 Å³ per atom, which is 10 meV per atom lower, and which the energy above the hull doesn't count."]}, "run_times": {"this_property": ["r²SCAN single point with independent-particle optics (10 atoms, 324 k-points, 162-point k-mesh for the optics, 118 bands, k·p interpolation between the k-points): 1.9 min on 4 vCPUs (AMD EPYC)."]}}